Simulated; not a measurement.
{"formula": "KSb5S8", "space_group": "Pc", "property": "the band gap in the modified Becke–Johnson potential, a semilocal stand-in for a hybrid", "method": {"name": "the mBJ potential, starting from the crystal as relaxed in r²SCAN+rVV10", "program": "VASP 6.6.1", "run_in": "mBJ", "in_general": "Tran and Blaha's potential (2009) is made for gaps. It is self-consistent on the ground state's structure and magnetic order, without spin–orbit coupling. In our tests against measured gaps, it erred by 0.2 eV without bias for 29 common s–p semiconductors, where r²SCAN was 0.55 too low. mBJ averaged 0.7 too low for wide-gap insulators, 0.4 for empty d shells and 1.3 for copper(I). Open d shells can be far off. VASP gives the potential and its levels, and our own scripts find the band edges.", "caveats": ["The authors of mBJ fitted its two parameters to the measured band gaps of 23 solids, and this crystal may have been among them."]}, "values": {"band_gap_in_mBJ_in_eV": 1.98, "excess_of_the_least_direct_gap_over_the_band_gap_in_mBJ_in_eV": 0.02}, "structure": {"cell": {"a": 8.183, "b": 19.437, "c": 12.074, "beta": 131.16}, "sites": [["K", "2a", 0, 0.0507, 0], ["K", "2a", 0.0763, 0.441, 0.2703], ["Sb", "2a", 0.0549, 0.1294, 0.734], ["Sb", "2a", 0.2591, 0.2606, 0.2551], ["Sb", "2a", 0.2812, 0.2274, 0.5612], ["Sb", "2a", 0.4449, 0.3709, 0.0579], ["Sb", "2a", 0.4847, 0.0457, 0.4684], ["Sb", "2a", 0.5005, 0.4574, 0.7193], ["Sb", "2a", 0.6723, 0.1505, 0.2956], ["Sb", "2a", 0.68, 0.214, 0.0029], ["Sb", "2a", 0.8725, 0.2888, 0.8129], ["Sb", "2a", 0.9149, 0.3519, 0.5328], ["S", "2a", 0.0357, 0.1587, 0.2137], ["S", "2a", 0.0596, 0.4011, 0.8543], ["S", "2a", 0.077, 0.1105, 0.5429], ["S", "2a", 0.0961, 0.4606, 0.5517], ["S", "2a", 0.2483, 0.2781, 0.7317], ["S", "2a", 0.2973, 0.2243, 0.0818], ["S", "2a", 0.413, 0.0817, 0.9563], ["S", "2a", 0.4718, 0.4033, 0.2644], ["S", "2a", 0.513, 0.3423, 0.6034], ["S", "2a", 0.5118, 0.0355, 0.2797], ["S", "2a", 0.5509, 0.4927, 0.0547], ["S", "2a", 0.6286, 0.1972, 0.4648], ["S", "2a", 0.6517, 0.1661, 0.8058], ["S", "2a", 0.8562, 0.323, 0.0057], ["S", "2a", 0.8681, 0.0172, 0.6853], ["S", "2a", 0.914, 0.2936, 0.3518]], "relaxed_in": "r²SCAN+rVV10", "starting_structure": "a calculated one from the Materials Project"}, "notes_on_the_results": {"notes": ["Band gap in mBJ, by VASP, on the structure that r²SCAN+rVV10 gave: 1.98 eV, indirect, from a point near k = (0.26, 0, 0.16) to a point near k = (0.17, 0.03, 0.15). At their nearest, the two edges' k-points lie 0.10 Å⁻¹ apart. The least direct gap is 2.00 eV, at a point near k = (0.23, 0.06, 0.13). Here k is in the reciprocal axes of the conventional cell.", "The potential's strength c, which follows from the cell's mean of |∇ρ|/ρ, is 1.25. Becke and Johnson's own potential has c = 1.", "Band gap in r²SCAN+rVV10 itself, by our DFT code in the ground state: 1.77 eV, indirect, from a point near k = (0.26, 0, 0.16) to a point near k = (0.17, 0.03, 0.15)."]}, "run_times": {"this_calculation": ["VASP, mBJ ground state and band-edge search (56 atoms, 8 k-points): 2.2 h on 16 vCPUs (AMD EPYC)."]}}